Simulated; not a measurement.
{"formula": "Sb2Te", "space_group": "P-3m1", "property": "plasma frequency and Fermi velocity", "method": {"name": "r²SCAN+rVV10", "program": "The DFT code and BoltzTraP2 26.3.1", "known_error": "In our tests on 28 metals, its plasma frequencies missed the measured ones by 13% in the median and were mostly too high, most of all in the magnets Fe and FeSn, at 1.7 and 2.6 times the measured."}, "caution": "Some of these results are doubtful; see the notes after them.", "structure": {"cell": {"a": 4.31, "c": 17.788}, "sites": [["Sb", "2c", 0, 0, 0.3489], ["Sb", "2d", "1/3", "2/3", 0.11], ["Sb", "2d", "1/3", "2/3", 0.4344], ["Te", "1a", 0, 0, 0], ["Te", "2d", "1/3", "2/3", 0.7948]], "relaxed_in": "r²SCAN+rVV10", "starting_structure": "a calculated one from the Materials Project"}, "values": {"plasma_frequency_eV": null, "rms_fermi_velocity_1e5_m_per_s": null, "resistivity_times_mean_free_path_1e-16_ohm_m2": null}, "ground_state": {"method": "r²SCAN+rVV10", "program": "dft", "energy_above_hull_meV_per_atom": 5, "magnetic_order": "none"}, "notes_on_the_results": {"notes": ["BoltzTraP2 interpolated the bands from 1661 irreducible k-points. The sums over the Fermi surface are at 300 K, without spin–orbit coupling. The plasma frequency is Drude's, unscreened. All electrons are taken to have one mean free path λ, which isn't calculated. Correlations that make electrons heavier are left out. The figures below failed a check, so they are only a guide, and aren't given as values.", "The plasma frequency is 1.17 eV in the ab plane and 0.62 along c, with a root mean square of 1.02. The root-mean-square velocity is 5.06 × 10⁵ m/s.", "The resistivity times λ is 203 × 10⁻¹⁶ Ω m² in the ab plane and 699 along c, with a harmonic mean of 266.", "These figures aren't settled: between the two densest k-meshes that were used, the lowest, the middle and the highest plasma frequency differ by 0.05, 0.21 and 0.21 eV, and their root mean square by 17%.", "A check of the slopes at some points suggests that the interpolation makes the plasma frequency about 6% too low.", "The remaining notes are on the crystal's structure and ground state.", "The ground state's bands, in r²SCAN+rVV10, touch or overlap only slightly, and that functional can close a real gap."]}, "run_times": {"this_property": ["r²SCAN+rVV10 single point with band energies (9 atoms, 98 k-points, bands at 38 k-points): 13 s on 4 vCPUs (AMD EPYC).", "r²SCAN+rVV10 single point with band energies, 8 runs (9 atoms, 98 k-points): from 16 s (bands at 100 k-points) to 2.6 min (bands at 1,661 k-points) on 16 vCPUs, summing to 6.6 min.", "BoltzTraP2, band interpolation and Boltzmann transport, 5 runs (9 atoms, 5 bands): from 2 s (38 irreducible k-points) to 19 s (1,661 irreducible k-points) on 4 vCPUs (AMD EPYC), summing to 33 s.", "Together these used 1.8 vCPU-hours."]}}